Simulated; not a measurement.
{"formula": "V6Mo5Ni", "space_group": "Immm", "property": "electric field gradients and quadrupole couplings", "method": {"name": "r²SCAN", "program": "our DFT code", "known_error": "In our tests on 74 crystals, 83 quadrupole couplings of various elements lay typically 10% from the measured ones, and within 25% four times in five, though small ones can be far off."}, "notes": ["The gradients are for atoms at rest. Vzz is the tensor's principal value of largest size. A coupling is the size of eQVzz/h, for the isotope's tabulated quadrupole moment Q (Stone, IAEA, INDC(NDS)-0833, 2021). A site's number counts its element's sites in the structure's order.", "The gradient at Ni is less sure than the known error says. In our repeats of gradients over 0.3 × 10²¹ V/m² that passed our other checks, our DFT code's and VASP's sizes differed by over a quarter at 17 of 48 sites of Ni and 12 of 44 of Ir, against 4% of all others."], "caution": "Some of these results are doubtful; see the notes after them.", "structure": {"cell": {"a": 4.28, "b": 6.058, "c": 12.883}, "sites": [["V", "4g", 0, 0.2454, 0], ["V", "8l", 0, 0.2521, 0.3327], ["Mo", "2b", 0, 0.5, 0.5], ["Mo", "4i", 0, 0, 0.1679], ["Mo", "4j", 0.5, 0, 0.3394], ["Ni", "2c", 0.5, 0.5, 0]], "relaxed_in": "r²SCAN", "starting_structure": "a guess, made by putting other elements into a known structure and scaling its cell"}, "values": {"sites": {"V1": {"Vzz_1e21_V_per_m2": 1.31, "asymmetry": 0.57, "Vzz_axis": "along a", "isotope": "51V", "quadrupole_coupling_size_MHz": 1.64, "highest_NQR_line_MHz": 0.34}, "V2": {"Vzz_1e21_V_per_m2": 1.23, "asymmetry": 0.52, "Vzz_axis": "along its bonds to Mo and Ni", "isotope": "51V", "quadrupole_coupling_size_MHz": 1.55, "highest_NQR_line_MHz": 0.323}, "Mo1": {"Vzz_1e21_V_per_m2": 11.4, "asymmetry": 0.14, "isotope": "95Mo", "quadrupole_coupling_size_MHz": 6.05, "highest_NQR_line_MHz": 1.81}, "Mo2": {"Vzz_1e21_V_per_m2": null}, "Mo3": {"Vzz_1e21_V_per_m2": -5.91, "asymmetry": 0.08, "isotope": "95Mo", "quadrupole_coupling_size_MHz": 3.14, "highest_NQR_line_MHz": 0.941}, "Ni": {"Vzz_1e21_V_per_m2": -0.84, "asymmetry": 0.83, "isotope": "61Ni", "quadrupole_coupling_size_MHz": 3.29, "highest_NQR_line_MHz": 1.82}}}, "ground_state": {"method": "r²SCAN", "program": "our DFT code", "energy_above_hull_meV_per_atom": 29, "magnetic_order": "none"}, "notes_on_the_results": {"notes": ["In 10²¹ V/m², Vzz comes out as +0.4 (asymmetry 0.61) at Mo2. That isn't given as a value, since it changes much with the k-points.", "By Löwdin's projections, V1's d orbitals hold 3.90 electrons, and dxy + dx²−y² − (dxz + dyz)/2 − dz² is +0.13, with z along the axis of Vzz; V2's d orbitals hold 3.90 electrons, and dxy + dx²−y² − (dxz + dyz)/2 − dz² is +0.12, with z along the axis of Vzz. These counts move charge from anions to cations, so they compare only between sites with like neighbours, and to about 0.03 electron. A positive imbalance makes Vzz more positive, but uneven p orbitals, which aren't counted, often outweigh it.", "At Mo1, Mo3 and Ni, a coarser mesh of k-points may change the gradient by up to a quarter, or by 0.04 × 10²¹ V/m² where it is small.", "Where the asymmetry is near 1, Vzz's sign and axis say little."]}, "run_times": {"this_property": ["Our DFT code, r²SCAN single point with electric field gradients (12 atoms, 1,125 k-points): 20 s on 16 vCPUs (AMD EPYC).", "Our DFT code, r²SCAN single point with electric field gradients (12 atoms, 540 k-points): 31 s on 4 vCPUs (AMD EPYC).", "Our DFT code, r²SCAN single point (12 atoms, 540 k-points): 47 s on 4 vCPUs (AMD EPYC).", "Together these used 11 vCPU-minutes."]}}